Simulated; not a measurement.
{"formula": "CuNi2TeO6", "space_group": "P1", "property": "dielectric response", "method": {"name": "r²SCAN+U (U = 2.4 eV on Ni) finite displacements for the vibrations and the Born charges, by forces and Berry phases, and HSE06 perturbation theory for the electronic permittivity, at 0 K, in its magnetic order", "program": "dft", "known_error": "In our tests of this method on magnetic insulators in which HSE06 gave a value, most of them with a U, the electronic permittivity was typically 5% from the measured one (12 crystals, whose mean errors reached 10%), and the static one typically 7% (15, many measured at room temperature, whose mean errors reached 21%)."}, "notes": ["Perturbation theory here doesn't take r²SCAN with spin, so the electronic permittivity is HSE06's, on the same structure.", "The indices and the reflectance, at normal incidence, hold well below the gap and above the vibrations, and the polarisability is by Clausius and Mossotti's relation. A single permittivity is a mean over directions, and the single index and the reflectance follow from the mean electronic permittivity. The principal indices are listed lowest first, and the birefringence is their spread.", "Tensors have x along a and y in the plane of a and b, and a Born tensor is that of the atom at its site's listed position, with a row for each direction of the field. An element's sites are numbered in the structure's order.", "The listed frequencies are harmonic, at Γ and transverse, with each degenerate set given once. Stability away from Γ wasn't calculated.", "The static permittivity is for a cell that keeps its shape, so it leaves out any part from a piezoelectric strain.", "The values leave out spin–orbit coupling.", "The remaining notes are on the crystal's structure and ground state.", "r²SCAN binds monovalent Cu in oxides too weakly against divalent Cu and the metal, by about 0.1 eV for each Cu atom in our test against measurement. So it makes Cu₂O unstable against CuO and Cu, though the real one is stable.", "r²SCAN+U can choose the wrong magnetic order, or give one to a crystal that really has none."], "caution": "Some of these results are doubtful; see the notes after them.", "structure": {"cell": {"a": 5.018, "b": 5.156, "c": 5.375, "alpha": 63.18, "beta": 89.52, "gamma": 61.64}, "sites": [["Cu", "1a", 0, 0, 0], ["Ni", "1a", 0.2069, 0.5831, 0.6081], ["Ni", "1a", 0.7246, 0.5607, 0.1343], ["Te", "1a", 0.5148, 0.9733, 0.5324], ["O", "1a", 0.1352, 0.08, 0.3154], ["O", "1a", 0.3012, 0.0914, 0.8074], ["O", "1a", 0.4399, 0.4219, 0.3402], ["O", "1a", 0.5932, 0.5196, 0.794], ["O", "1a", 0.7918, 0.803, 0.3159], ["O", "1a", 0.9039, 0.7929, 0.811]], "relaxed_in": "r²SCAN+U (U = 2.4 eV on Ni)", "starting_structure": "a calculated one from the Alexandria database"}, "values": {"static_permittivity": 10.6, "electronic_permittivity": 4.48, "ionic_permittivity": 6.12, "refractive_index": 2.12, "principal_refractive_indices": [2.068, 2.135, 2.147], "birefringence": 0.079, "reflectance_below_the_gap": 0.128, "electronic_polarisability_Å3_per_formula_unit": 13.5, "static_permittivity_tensor": [[10.2, -0.22, 0.7], [-0.22, 9.3, -0.24], [0.7, -0.24, 12.3]], "electronic_permittivity_tensor": [[4.56, 0.1, -0.06], [0.1, 4.4, 0.11], [-0.06, 0.11, 4.48]], "born_charges_e": [{"site": "Cu", "mean": 2.28, "tensor": [[2.41, 0.44, -0.12], [0.1, 1.99, 0.2], [-0.2, 0.24, 2.44]]}, {"site": "Ni1", "mean": 2.01, "tensor": [[2.07, 0.03, 0.02], [0.02, 2.25, 0.08], [-0.01, -0.08, 1.72]]}, {"site": "Ni2", "mean": 2.1, "tensor": [[2.05, -0.08, 0.01], [0.18, 2.01, -0.22], [-0.03, -0.08, 2.24]]}, {"site": "Te", "mean": 5.34, "tensor": [[5.68, -0.82, -0.08], [0.49, 4.86, 0.46], [0.38, 0.52, 5.49]]}, {"site": "O1", "mean": -2.03, "tensor": [[-2.18, -0.1, -0.53], [-0.19, -1.78, 0.08], [-0.95, 0.07, -2.14]]}, {"site": "O2", "mean": -1.91, "tensor": [[-1.89, 0.51, 0.66], [0.02, -1.9, 0.05], [0.48, 0.01, -1.93]]}, {"site": "O3", "mean": -1.91, "tensor": [[-1.86, -0.08, 0.42], [-0.24, -2.12, 0.11], [0.58, 0.23, -1.74]]}, {"site": "O4", "mean": -1.89, "tensor": [[-1.89, -0.24, -0.16], [-0.37, -1.78, 0.21], [-0.25, 0.07, -2.0]]}, {"site": "O5", "mean": -2.04, "tensor": [[-2.12, 0.33, 0.17], [0.22, -1.95, -0.58], [0.34, -0.73, -2.05]]}, {"site": "O6", "mean": -1.95, "tensor": [[-2.27, 0, -0.39], [-0.23, -1.58, -0.38], [-0.33, -0.25, -2.01]]}], "infrared_active_frequencies_cm-1": [144, 168, 196, 202, 214, 227, 256, 261, 275, 294, 308, 331, 353, 371, 403, 410, 446, 455, 478, 484, 519, 539, 585, 607, 625, 648, 689], "permittivity_that_each_adds": [0.06, 0.72, 0.07, 0.31, 0.22, 0.03, 0.21, 0.19, 0.43, 0.11, 0.08, 0.28, 0.25, 0.13, 0.16, 0.31, 0.51, 0.31, 0.69, 0.42, 0.11, 0.08, 0.03, 0.14, 0.14, 0.07, 0.06], "other_optical_frequencies_cm-1": [], "highest_polar_longitudinal_frequency_cm-1": 730}, "ground_state": {"method": "r²SCAN+U", "program": "dft", "energy_above_hull_meV_per_atom": 31, "magnetic_order": "ferrimagnetic", "kind_of_order_is_decided_in_this_method": false}, "notes_on_the_results": {"notes": ["Of the 6.12 that the ions add to the mean permittivity, 0.72 comes from the vibration at 168 cm⁻¹ (kinetic energy 47% Ni, 28% Cu, 13% O and 12% Te), 0.69 from that at 478 cm⁻¹ (88% O) and 0.51 from that at 446 cm⁻¹ (89% O). The polar vibrations' mean frequency, weighted by what each adds and taken over inverse squares, is 288 cm⁻¹.", "The lowest optical vibration's kinetic energy is 51% Cu and 35% Ni, and the highest one's 96% O.", "Where the gap without exact exchange is narrow or closed, as it is here, HSE06's electronic permittivity can be far off.", "For comparison, the crystal was relaxed again and calculated wholly in PBEsol, with a U of 7 eV on Cu and 6.2 eV on Ni. Its volume there is 0.2% larger. Its gap on the k-mesh is then 1.31 eV. That gives a mean electronic permittivity of 5.64 and a static one of 11.9, with the lowest vibration at 143 cm⁻¹. That relaxation, and any run in PBEsol with phonons or Berry phases, count in this record's times, but not in its values.", "The remaining notes are on the crystal's structure and ground state.", "The magnetic order is undecided, since the lowest states are too close to rank with confidence.", "The gap depends on the order: in r²SCAN+U and on the same k-points, another state, with opposed spins and no net moment, has a gap that is 0.12 eV wider.", "The crystal has moments on Cu, which has no U, and in our tests on such compounds the gap in r²SCAN+U was typically a third of HSE06's."]}, "run_times": {"this_property": ["r²SCAN+U finite-difference Γ-point phonons with their ground state (10 atoms, 392 k-points, spin-polarised): 14 min on 16 vCPUs (AMD EPYC).", "r²SCAN+U single point with Berry-phase polarisation, 61 runs (10 atoms, 392 k-points, spin-polarised): 22 to 48 s each on 16 vCPUs, summing to 29 min.", "HSE06 single point (10 atoms, 80 k-points, spin-polarised): 33 s on 16 vCPUs (AMD EPYC).", "HSE06 DFPT permittivity and Born charges with their ground state (10 atoms, 80 k-points, further k-points of its own for the field's response, spin-polarised): 6.0 min on 16 vCPUs (AMD EPYC).", "PBEsol+U single point, 4 runs (10 atoms, spin-polarised): from 9 s (48 k-points, light settings) to 22 s (80 k-points) on 4 vCPUs, summing to 58 s.", "PBEsol+U single point (10 atoms, 392 k-points, spin-polarised): 20 s on 16 vCPUs (AMD EPYC).", "PBEsol+U search for the lowest filling of the orbitals, 2 runs (10 atoms, 3×3×3 k-mesh, spin-polarised, light settings): 11 to 16 s each on 4 vCPUs (Intel Xeon).", "PBEsol+U relaxation (10 atoms, 80 k-points, spin-polarised, 6 steps): 15 s on 16 vCPUs (AMD EPYC).", "PBEsol+U single point with band energies, 3 runs (10 atoms, 392 k-points, spin-polarised): from 17 s (bands at 15 k-points) to 30 s (bands at 263 k-points) on 16 vCPUs (AMD EPYC), summing to 70 s.", "PBEsol+U DFPT Γ-point phonons, permittivity and Born charges with their ground state (10 atoms, 6×6×6 k-mesh, further k-points of its own for the field's response, spin-polarised): 3.1 min on 16 vCPUs (AMD EPYC).", "Together these used 15 vCPU-hours."]}}